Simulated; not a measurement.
{"formula": "CuInTe2", "space_group": "I-42d", "property": "the electronic and static permittivities, Born charges and optical vibrations at Γ", "method": {"name": "the dielectric response, starting from the crystal as relaxed in r²SCAN+D3", "program": "our DFT code", "as_run": ["Our DFT code calculated the response to a field and the vibrations at Γ by perturbation theory in r²SCAN+D3, for the relaxed crystal. The k-mesh may be coarse for the vibrations. It wasn't refined further, since a small error in their forces would change the static permittivity by under 4%."], "in_general": "Perturbation theory gives the electronic permittivity and, except in most magnets, the Born charges. Where it can't take the ground state's functional, another stands in. Harmonic vibrations give the ions' part. Against measurements, r²SCAN's electronic permittivity was typically 5% off (HSE06's 2%), at worst 31% high or 66% low, and the top frequency 3%. Across 120 crystals, r²SCAN's static permittivity was typically 4% off below 20, and 21% above. Our DFT code gives the electrons' response and force constants. A repeat uses VASP. Our own scripts take slopes where runs give only forces or Berry phases, impose symmetry and sum rules, find the modes, and apply Gonze and Lee's formulas.", "caveats": ["In our tests r²SCAN's ε∞ was 7% above measurement in GaAs, but 29% in Cu₂O, whose band edge has d states."]}, "caution": "Some of these results are doubtful; see the notes after them.", "values": {"electronic_permittivity": null, "static_permittivity": null, "refractive_index": null, "birefringence": null, "lowest_optical_vibration_at_Γ_in_cm⁻¹": null, "highest_vibration_at_Γ_without_the_longitudinal_shift_in_cm⁻¹": null, "highest_vibration_at_Γ_with_the_longitudinal_shift_in_cm⁻¹": null}, "structure": {"cell": {"a": 6.196, "c": 12.41}, "sites": [["Cu", "4a", 0, 0, 0], ["In", "4b", 0, 0, 0.5], ["Te", "8d", 0.2159, 0.25, 0.125]], "relaxed_in": "r²SCAN+D3", "starting_structure": "a measured one from the Crystallography Open Database"}, "notes_on_the_results": {"notes": ["Our DFT code calculated the response to a field and the vibrations at Γ by perturbation theory in r²SCAN+D3, for the relaxed crystal. The k-mesh may be coarse for the vibrations. It wasn't refined further, since a small error in their forces would change the static permittivity by under 4%.", "This tool's values are printed only as calculated, and are too unsure to count as results. The response to a field didn't converge with the k-points. Our DFT code puts the error of ε∞ at 2.8.", "Electronic permittivity ε∞, with the ions held: 11.87 in the plane of a and b and 11.41 along c, with a mean of 11.71. Well below the gap and above the vibrations, the mean gives a refractive index of 3.423, and the birefringence is 0.067, with the lower index for a field along c. In r²SCAN+D3, whose gaps are usually too narrow, the least direct gap is only 0.49 eV, so the index and the figures that follow from it may be too large. In our tests r²SCAN's ε∞ was 7% above measurement in GaAs, but 29% in Cu₂O, whose band edge has d states.", "Born charges in e, as means over directions: Cu +0.84, In +2.75, Te −1.80 (principal values −2.49, −1.52 and −1.37).", "Static permittivity, with the ions free and the cell held: 13.8 in the plane of a and b and 14.1 along c, with a mean of 13.9. Of the 2.18 that the ions add to the mean, 0.71 comes from the vibration at 164 cm⁻¹ (kinetic energy 46% Te, 35% In and 18% Cu), 0.65 from that at 165 cm⁻¹ (46% Cu, 42% Te and 11% In) and 0.35 from that at 173 cm⁻¹ (47% Te and 44% In). The lowest vibration that adds 0.1 or more is at 62 cm⁻¹ (42% Te, 31% In and 26% Cu), and adds 0.19. The polar vibrations' mean frequency, weighted by what each adds and taken over inverse squares, is 130 cm⁻¹.", "Optical vibrations at Γ, without the longitudinal shift, in cm⁻¹: 50* (×2), 62*, 65* (×2), 69, 130, 131, 137* (×2), 143, 150, 164*, 165* (×2), 168* (×2), 173* (×2), 175*, 176. Those marked * are infrared-active. The lowest one's kinetic energy is 49% Te, 34% In and 17% Cu, and the highest one's 56% Te and 34% In. With the field that a long polar wave brings, the highest frequency in any direction is 181 cm⁻¹, and that vibration's kinetic energy is 51% In and 43% Te."], "on_the_method": {"caveats": ["This tool's values are printed only as calculated, and are too unsure to count as results.", "In r²SCAN+D3, whose gaps are usually too narrow, the least direct gap is only 0.49 eV, so the index and the figures that follow from it may be too large."]}}, "run_times": {"this_calculation": ["Our DFT code, r²SCAN+D3 DFPT Γ-point phonons, permittivity and Born charges with their ground state (8 atoms, 144 k-points, 1,152-point k-mesh for the field's response in a reduced basis): 6.1 min on 16 vCPUs (Intel Xeon).", "Our DFT code, r²SCAN+D3 DFPT permittivity and Born charges with their ground state (8 atoms, 800 k-points, 1,600-point k-mesh for the field's response in a reduced basis): 5.8 min on 32 vCPUs (AMD EPYC).", "Together these used 4.7 vCPU-hours."]}}